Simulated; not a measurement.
{"material": "amorphous Al₀.₈Sn₀.₂O₁.₆ on GaN", "family": "amorphous insulators on GaN and silicon carbide", "design": {"channel": "GaN", "host": "Al", "guest": "Sn", "share": 0.2, "nitrogen": 0}, "what": "one periodic stack of amorphous Al₀.₈Sn₀.₂O₁.₆ and GaN(0001), with two interfaces", "formula": "Al40Ga120Sn10H18N120O89", "method": "Quenched from the melt with the learned potential PET-MAD, and partly relaxed in r²SCAN with the channel's inner planes held. The barriers use this stack's line-up, HSE06 edges for the channel, and dielectric-dependent PBE0 edges for the vibrating glass. The channel is two mirrored halves, whose backs are capped with hydrogen and face each other across a gap.", "check_against_measurements": {"summary": "Barriers for holes were compared with 18 photoemission values from three groups, mostly of simple oxides on GaN. A change of insulator within one group's values was 0.63 eV off, against 1.03 eV for predicting no change, but among the metal oxides alone it was hardly better than predicting no change. Barriers for electrons failed the same check (1.6 eV off, no better than no change), and oxynitrides, the interface's own dipole and the other properties are unchecked.", "properties": {"barrier for holes": {"bar": "missed, with an error in a change of 0.63 eV, where 0.5 was allowed and predicting no change gives 1.03", "least_change_taken_as_resolved": "0.65 eV"}}, "failed": {"barrier for electrons": "an error in a change of 1.63 eV, against a bar of 0.50 and 1.60 for predicting no change"}}, "known_limit": "Against 12 measured cases on GaN and SiC, ten of this method's conduction edges were within about 0.8 eV, as often high as low. MgO's was about 3 eV too low, and that of an oxide of Al and Ti 1.5 eV too high. So a change in the barrier for electrons between insulators was no better than predicting none.", "caveats": ["By our own rule, a cell is partly crystallised if its cations' strongest Bragg peak is over half a perfect crystal's. Glassy ones have 0.15 to 0.4 of it, and some lie between.", "The hybrid's gaps of these glasses can miss those of real films by about 2 eV either way. Silica's is 9.9 eV against a measured 8.9 (Afanas'ev and Stesmans, 2000), and MgO's barriers on GaN are 2.3 eV for holes and 0.1 for electrons, against a measured 1.2 and 2.8 (Supardan and colleagues, 2019)."], "against_photoemission": "This very pair wasn't compared. In the check's Al₂O₃ on GaN, the insulator's conduction edge over the channel's valence edge is 0.13 eV above the median of 3 series of measurements (whose values span 0.8 eV), and the barrier for holes is within 0.1 eV of the median of 2 series of measurements (whose values span 0.8 eV). This design may miss by another amount.", "quench_ps": 13.8, "partly_crystallised": false, "strongest_bragg_peak_of_the_cations": 0.217, "barriers_ev": {"electrons": 1.326, "holes": 1.005}, "r2scan_gap_at_one_k_point_ev": 1.938, "largest_force_left_ev_angstrom": 0.089, "structure_from_learned_potential": {"lattice_angstrom": [[9.567, 5.524, 0.0], [-9.567, 5.524, 0.0], [0.0, 0.0, 46.218]], "sites_fractional": [["Ga", 0.9987, 0.4983, 0.605], ["Ga", 0.1608, 0.8318, 0.606], ["Ga", 0.0025, 0.004, 0.607], ["Ga", 0.169, 0.3346, 0.6044], ["Ga", 0.3336, 0.6687, 0.6056], ["Ga", 0.331, 0.1698, 0.6059], ["Ga", 0.5051, 0.5031, 0.6058], ["Ga", 0.6693, 0.8384, 0.6074], ["Ga", 0.4902, 0.0009, 0.6094], ["Ga", 0.6676, 0.3347, 0.6093], ["Ga", 0.833, 0.6684, 0.6053], ["Ga", 0.8326, 0.1684, 0.6089], ["N", 0.1653, 0.6661, 0.5922], ["N", 0.3282, 0.0006, 0.5932], ["N", 0.167, 0.1687, 0.5917], ["N", 0.3381, 0.5049, 0.5923], ["N", 0.5005, 0.8393, 0.5946], ["N", 0.5034, 0.3339, 0.5931], ["N", 0.6674, 0.6716, 0.5927], ["N", 0.8348, 0.0052, 0.5933], ["N", 0.6617, 0.165, 0.5954], ["N", 0.8312, 0.4989, 0.5931], ["N", 0.9982, 0.8348, 0.5922], ["N", 0.9985, 0.3306, 0.5927], ["Ga", 0.1664, 0.6666, 0.5504], ["Ga", 0.333, 0.0001, 0.5509], ["Ga", 0.1665, 0.1663, 0.5502], ["Ga", 0.3344, 0.5009, 0.5504], ["Ga", 0.5007, 0.8349, 0.5515], ["Ga", 0.5011, 0.3333, 0.551], ["Ga", 0.6667, 0.6676, 0.5507], ["Ga", 0.8339, 0.0012, 0.5513], ["Ga", 0.6659, 0.1664, 0.5521], ["Ga", 0.8324, 0.4993, 0.5508], ["Ga", 0.9999, 0.8339, 0.5505], ["Ga", 0.9991, 0.332, 0.5506], ["N", 0.0, 0.5, 0.537], ["N", 0.1667, 0.8333, 0.537], ["N", 0.0, 0.0, 0.537], ["N", 0.1667, 0.3333, 0.537], ["N", 0.3333, 0.6667, 0.537], ["N", 0.3333, 0.1667, 0.537], ["N", 0.5, 0.5, 0.537], ["N", 0.6667, 0.8333, 0.537], ["N", 0.5, 0.0, 0.537], ["N", 0.6667, 0.3333, 0.537], ["N", 0.8333, 0.6667, 0.537], ["N", 0.8333, 0.1667, 0.537], ["Ga", 0.0, 0.5, 0.4947], ["Ga", 0.1667, 0.8333, 0.4947], ["Ga", 0.0, 0.0, 0.4947], ["Ga", 0.1667, 0.3333, 0.4947], ["Ga", 0.3333, 0.6667, 0.4947], ["Ga", 0.3333, 0.1667, 0.4947], ["Ga", 0.5, 0.5, 0.4947], ["Ga", 0.6667, 0.8333, 0.4947], ["Ga", 0.5, 0.0, 0.4947], ["Ga", 0.6667, 0.3333, 0.4947], ["Ga", 0.8333, 0.6667, 0.4947], ["Ga", 0.8333, 0.1667, 0.4947], ["N", 0.1667, 0.6667, 0.4808], ["N", 0.3333, 1.0, 0.4808], ["N", 0.1667, 0.1667, 0.4808], ["N", 0.3333, 0.5, 0.4808], ["N", 0.5, 0.8333, 0.4808], ["N", 0.5, 0.3333, 0.4808], ["N", 0.6667, 0.6667, 0.4808], ["N", 0.8333, 1.0, 0.4808], ["N", 0.6667, 0.1667, 0.4808], ["N", 0.8333, 0.5, 0.4808], ["N", 0.0, 0.8333, 0.4808], ["N", 1.0, 0.3333, 0.4808], ["Ga", 0.1667, 0.6667, 0.4385], ["Ga", 0.3333, 1.0, 0.4385], ["Ga", 0.1667, 0.1667, 0.4385], ["Ga", 0.3333, 0.5, 0.4385], ["Ga", 0.5, 0.8333, 0.4385], ["Ga", 0.5, 0.3333, 0.4385], ["Ga", 0.6667, 0.6667, 0.4385], ["Ga", 0.8333, 1.0, 0.4385], ["Ga", 0.6667, 0.1667, 0.4385], ["Ga", 0.8333, 0.5, 0.4385], ["Ga", 0.0, 0.8333, 0.4385], ["Ga", 1.0, 0.3333, 0.4385], ["N", 0.0, 0.5, 0.4246], ["N", 0.1667, 0.8333, 0.4246], ["N", 0.0, 0.0, 0.4246], ["N", 0.1667, 0.3333, 0.4246], ["N", 0.3333, 0.6667, 0.4246], ["N", 0.3333, 0.1667, 0.4246], ["N", 0.5, 0.5, 0.4246], ["N", 0.6667, 0.8333, 0.4246], ["N", 0.5, 0.0, 0.4246], ["N", 0.6667, 0.3333, 0.4246], ["N", 0.8333, 0.6667, 0.4246], ["N", 0.8333, 0.1667, 0.4246], ["Ga", 0.0, 0.5, 0.3823], ["Ga", 0.1667, 0.8333, 0.3823], ["Ga", 0.0, 0.0, 0.3823], ["Ga", 0.1667, 0.3333, 0.3823], ["Ga", 0.3333, 0.6667, 0.3823], ["Ga", 0.3333, 0.1667, 0.3823], ["Ga", 0.5, 0.5, 0.3823], ["Ga", 0.6667, 0.8333, 0.3823], ["Ga", 0.5, 0.0, 0.3823], ["Ga", 0.6667, 0.3333, 0.3823], ["Ga", 0.8333, 0.6667, 0.3823], ["Ga", 0.8333, 0.1667, 0.3823], ["N", 0.1667, 0.6667, 0.3684], ["N", 0.3333, 1.0, 0.3684], ["N", 0.1667, 0.1667, 0.3684], ["N", 0.3333, 0.5, 0.3684], ["N", 0.5, 0.8333, 0.3684], ["N", 0.5, 0.3333, 0.3684], ["N", 0.6667, 0.6667, 0.3684], ["N", 0.8333, 1.0, 0.3684], ["N", 0.6667, 0.1667, 0.3684], ["N", 0.8333, 0.5, 0.3684], ["N", 0.0, 0.8333, 0.3684], ["N", 1.0, 0.3333, 0.3684], ["H", 0.3333, 1.0, 0.3464], ["H", 0.1667, 0.1667, 0.3464], ["H", 0.3333, 0.5, 0.3464], ["H", 0.5, 0.8333, 0.3464], ["H", 0.6667, 0.6667, 0.3464], ["H", 0.6667, 0.1667, 0.3464], ["H", 0.8333, 0.5, 0.3464], ["H", 0.0, 0.8333, 0.3464], ["H", 1.0, 0.3333, 0.3464], ["Ga", 0.0064, 0.4979, 0.0024], ["Ga", 0.1716, 0.8358, 0.9965], ["Ga", 0.0054, 0.0004, 0.0017], ["Ga", 0.1646, 0.3279, 0.0022], ["Ga", 0.3383, 0.6704, 0.9988], ["Ga", 0.3378, 0.1703, 0.9993], ["Ga", 0.4979, 0.4976, 0.0017], ["Ga", 0.6659, 0.8246, 0.9982], ["Ga", 0.5047, 0.996, 0.0011], ["Ga", 0.6698, 0.3303, 0.0024], ["Ga", 0.831, 0.6616, 0.0014], ["Ga", 0.8362, 0.1632, 0.0006], ["N", 0.1715, 0.6708, 0.013], ["N", 0.3368, 0.9998, 0.0123], ["N", 0.1703, 0.1654, 0.0155], ["N", 0.3303, 0.5001, 0.0138], ["N", 0.5042, 0.8301, 0.0143], ["N", 0.5055, 0.3345, 0.0147], ["N", 0.6673, 0.6639, 0.0147], ["N", 0.8324, 0.9936, 0.013], ["N", 0.6694, 0.1633, 0.0148], ["N", 0.8378, 0.499, 0.0147], ["N", 0.0026, 0.8295, 0.0124], ["N", 0.998, 0.329, 0.0155], ["Ga", 0.1683, 0.6685, 0.0556], ["Ga", 0.3335, 0.9999, 0.0553], ["Ga", 0.1676, 0.1667, 0.0569], ["Ga", 0.3328, 0.5007, 0.0562], ["Ga", 0.5008, 0.8325, 0.0561], ["Ga", 0.5004, 0.3332, 0.0565], ["Ga", 0.6668, 0.667, 0.0565], ["Ga", 0.8324, 0.9986, 0.0558], ["Ga", 0.6671, 0.166, 0.0567], ["Ga", 0.8339, 0.4999, 0.0567], ["Ga", 0.0011, 0.8327, 0.0556], ["Ga", 0.9993, 0.3324, 0.0571], ["N", 0.0, 0.5, 0.07], ["N", 0.1667, 0.8333, 0.07], ["N", 0.0, 0.0, 0.07], ["N", 0.1667, 0.3333, 0.07], ["N", 0.3333, 0.6667, 0.07], ["N", 0.3333, 0.1667, 0.07], ["N", 0.5, 0.5, 0.07], ["N", 0.6667, 0.8333, 0.07], ["N", 0.5, 0.0, 0.07], ["N", 0.6667, 0.3333, 0.07], ["N", 0.8333, 0.6667, 0.07], ["N", 0.8333, 0.1667, 0.07], ["Ga", 0.0, 0.5, 0.1124], ["Ga", 0.1667, 0.8333, 0.1124], ["Ga", 0.0, 0.0, 0.1124], ["Ga", 0.1667, 0.3333, 0.1124], ["Ga", 0.3333, 0.6667, 0.1124], ["Ga", 0.3333, 0.1667, 0.1124], ["Ga", 0.5, 0.5, 0.1124], ["Ga", 0.6667, 0.8333, 0.1124], ["Ga", 0.5, 0.0, 0.1124], ["Ga", 0.6667, 0.3333, 0.1124], ["Ga", 0.8333, 0.6667, 0.1124], ["Ga", 0.8333, 0.1667, 0.1124], ["N", 0.1667, 0.6667, 0.1262], ["N", 0.3333, 1.0, 0.1262], ["N", 0.1667, 0.1667, 0.1262], ["N", 0.3333, 0.5, 0.1262], ["N", 0.5, 0.8333, 0.1262], ["N", 0.5, 0.3333, 0.1262], ["N", 0.6667, 0.6667, 0.1262], ["N", 0.8333, 1.0, 0.1262], ["N", 0.6667, 0.1667, 0.1262], ["N", 0.8333, 0.5, 0.1262], ["N", 0.0, 0.8333, 0.1262], ["N", 1.0, 0.3333, 0.1262], ["Ga", 0.1667, 0.6667, 0.1686], ["Ga", 0.3333, 1.0, 0.1686], ["Ga", 0.1667, 0.1667, 0.1686], ["Ga", 0.3333, 0.5, 0.1686], ["Ga", 0.5, 0.8333, 0.1686], ["Ga", 0.5, 0.3333, 0.1686], ["Ga", 0.6667, 0.6667, 0.1686], ["Ga", 0.8333, 1.0, 0.1686], ["Ga", 0.6667, 0.1667, 0.1686], ["Ga", 0.8333, 0.5, 0.1686], ["Ga", 0.0, 0.8333, 0.1686], ["Ga", 1.0, 0.3333, 0.1686], ["N", 0.0, 0.5, 0.1824], ["N", 0.1667, 0.8333, 0.1824], ["N", 0.0, 0.0, 0.1824], ["N", 0.1667, 0.3333, 0.1824], ["N", 0.3333, 0.6667, 0.1824], ["N", 0.3333, 0.1667, 0.1824], ["N", 0.5, 0.5, 0.1824], ["N", 0.6667, 0.8333, 0.1824], ["N", 0.5, 0.0, 0.1824], ["N", 0.6667, 0.3333, 0.1824], ["N", 0.8333, 0.6667, 0.1824], ["N", 0.8333, 0.1667, 0.1824], ["Ga", 0.0, 0.5, 0.2248], ["Ga", 0.1667, 0.8333, 0.2248], ["Ga", 0.0, 0.0, 0.2248], ["Ga", 0.1667, 0.3333, 0.2248], ["Ga", 0.3333, 0.6667, 0.2248], ["Ga", 0.3333, 0.1667, 0.2248], ["Ga", 0.5, 0.5, 0.2248], ["Ga", 0.6667, 0.8333, 0.2248], ["Ga", 0.5, 0.0, 0.2248], ["Ga", 0.6667, 0.3333, 0.2248], ["Ga", 0.8333, 0.6667, 0.2248], ["Ga", 0.8333, 0.1667, 0.2248], ["N", 0.1667, 0.6667, 0.2386], ["N", 0.3333, 1.0, 0.2386], ["N", 0.1667, 0.1667, 0.2386], ["N", 0.3333, 0.5, 0.2386], ["N", 0.5, 0.8333, 0.2386], ["N", 0.5, 0.3333, 0.2386], ["N", 0.6667, 0.6667, 0.2386], ["N", 0.8333, 1.0, 0.2386], ["N", 0.6667, 0.1667, 0.2386], ["N", 0.8333, 0.5, 0.2386], ["N", 0.0, 0.8333, 0.2386], ["N", 1.0, 0.3333, 0.2386], ["H", 0.3333, 1.0, 0.2607], ["H", 0.1667, 0.1667, 0.2607], ["H", 0.3333, 0.5, 0.2607], ["H", 0.5, 0.8333, 0.2607], ["H", 0.6667, 0.6667, 0.2607], ["H", 0.6667, 0.1667, 0.2607], ["H", 0.8333, 0.5, 0.2607], ["H", 0.0, 0.8333, 0.2607], ["H", 1.0, 0.3333, 0.2607], ["Al", 0.8521, 0.3419, 0.6713], ["O", 0.2048, 0.3605, 0.6434], ["O", 0.3474, 0.2027, 0.9616], ["O", 0.2925, 0.8542, 0.7577], ["O", 0.5619, 0.9598, 0.7507], ["O", 0.0184, 0.0203, 0.9623], ["O", 0.4832, 0.5041, 0.9624], ["O", 0.3533, 0.7159, 0.9593], ["Al", 0.2216, 0.7354, 0.7257], ["O", 0.2547, 0.7785, 0.8144], ["Al", 0.9487, 0.8217, 0.8318], ["Sn", 0.9899, 0.2529, 0.7264], ["O", 0.0676, 0.9868, 0.7592], ["Sn", 0.1421, 0.4458, 0.9336], ["O", 0.4989, 0.1393, 0.7125], ["Al", 0.9663, 0.1295, 0.941], ["O", 0.8198, 0.7939, 0.8052], ["O", 0.5406, 0.0216, 0.8067], ["O", 0.2713, 0.6065, 0.737], ["O", 0.3833, 0.2107, 0.8481], ["O", 0.4274, 0.9814, 0.6497], ["O", 0.672, 0.4268, 0.8717], ["Sn", 0.4339, 0.8229, 0.826], ["Al", 0.1845, 0.4903, 0.7669], ["O", 0.8189, 0.8546, 0.8578], ["Al", 0.1589, 0.0078, 0.7941], ["O", 0.8329, 0.1499, 0.959], ["Sn", 0.4002, 0.1191, 0.6772], ["O", 0.0591, 0.6766, 0.7432], ["O", 0.3378, 0.0505, 0.7953], ["Al", 0.2107, 0.1742, 0.8384], ["O", 0.3222, 0.4854, 0.7878], ["Al", 0.525, 0.8878, 0.7151], ["O", 0.6355, 0.776, 0.9585], ["O", 0.0989, 0.5525, 0.7904], ["O", 0.6873, 0.3389, 0.6509], ["O", 0.5822, 0.1941, 0.7613], ["O", 0.1431, 0.6621, 0.6874], ["O", 0.216, 0.1345, 0.9109], ["O", 0.3634, 0.8472, 0.701], ["Al", 0.2952, 0.8067, 0.6646], ["O", 0.0815, 0.1476, 0.7089], ["O", 0.7552, 0.9933, 0.8048], ["O", 0.6887, 0.6611, 0.6907], ["O", 0.0127, 0.0028, 0.6453], ["O", 0.5158, 0.4889, 0.6455], ["O", 0.8754, 0.5339, 0.6864], ["O", 0.7979, 0.4558, 0.7749], ["O", 0.7148, 0.3214, 0.9631], ["O", 0.5003, 0.5197, 0.735], ["Al", 0.3937, 0.3457, 0.9396], ["Al", 0.7787, 0.8711, 0.8946], ["O", 0.5426, 0.7333, 0.8047], ["O", 0.6967, 0.8568, 0.6468], ["O", 0.5409, 0.521, 0.8351], ["Al", 0.2552, 0.7647, 0.9331], ["O", 0.042, 0.808, 0.7933], ["O", 0.5428, 0.7441, 0.7161], ["Al", 0.1761, 0.0916, 0.7307], ["O", 0.1485, 0.803, 0.6455], ["Sn", 0.8656, 0.5192, 0.7323], ["Al", 0.1485, 0.7349, 0.7828], ["Al", 0.3966, 0.5786, 0.7193], ["O", 0.2125, 0.0304, 0.6972], ["O", 0.9927, 0.4742, 0.6447], ["Sn", 0.0881, 0.9512, 0.928], ["Al", 0.8976, 0.8142, 0.7691], ["Al", 0.7066, 0.8362, 0.8265], ["O", 0.7919, 0.6105, 0.9618], ["O", 0.3189, 0.6762, 0.646], ["O", 0.33, 0.2283, 0.7449], ["O", 0.0245, 0.261, 0.913], ["Al", 0.3526, 0.3696, 0.6628], ["Al", 0.1707, 0.2546, 0.8959], ["Sn", 0.8475, 0.6278, 0.8862], ["Al", 0.81, 0.8001, 0.6682], ["O", 0.8164, 0.6721, 0.7439], ["O", 0.1202, 0.3045, 0.9637], ["Al", 0.6606, 0.1554, 0.7271], ["O", 0.9853, 0.4108, 0.7483], ["O", 0.4159, 0.9741, 0.8554], ["Al", 0.7296, 0.1264, 0.8215], ["Al", 0.683, 0.1598, 0.947], ["O", 0.9704, 0.8194, 0.6866], ["Al", 0.7245, 0.9745, 0.7665], ["O", 0.8531, 0.9584, 0.6886], ["O", 0.5714, 0.8389, 0.8548], ["O", 0.3326, 0.1977, 0.6456], ["O", 0.8308, 0.4739, 0.9135], ["O", 0.1565, 0.3252, 0.7534], ["Sn", 0.5645, 0.9946, 0.8833], ["Al", 0.0018, 0.6959, 0.6696], ["Sn", 0.1678, 0.4993, 0.667], ["O", 0.6497, 0.0272, 0.6959], ["Al", 0.6516, 0.3448, 0.9047], ["O", 0.8563, 0.2739, 0.8063], ["O", 0.446, 0.3287, 0.6896], ["O", 0.1655, 0.6084, 0.9141], ["Al", 0.3014, 0.3212, 0.7743], ["O", 0.1839, 0.8539, 0.9551], ["O", 0.5035, 0.4058, 0.7822], ["O", 0.8321, 0.6671, 0.6453], ["O", 0.8148, 0.1724, 0.6494], ["O", 0.2958, 0.4035, 0.9176], ["O", 0.5581, 0.999, 0.9625], ["Al", 0.0379, 0.0052, 0.6827], ["Al", 0.7539, 0.013, 0.6694], ["Al", 0.8505, 0.492, 0.9505], ["O", 0.7259, 0.6952, 0.9082], ["O", 0.7582, 0.8475, 0.753], ["O", 0.5959, 0.2765, 0.8202], ["O", 0.2118, 0.1943, 0.8004], ["O", 0.9293, 0.6735, 0.8488], ["O", 0.7911, 0.2976, 0.7081], ["Al", 0.9264, 0.4136, 0.7852], ["O", 0.318, 0.4806, 0.6885], ["Al", 0.6432, 0.608, 0.9419], ["O", 0.4154, 0.8702, 0.9149], ["Al", 0.4878, 0.351, 0.7281], ["Sn", 0.6678, 0.4853, 0.6748], ["Al", 0.491, 0.5514, 0.8022], ["Al", 0.4407, 0.103, 0.8283], ["Al", 0.5466, 0.3747, 0.8442], ["O", 0.0194, 0.7727, 0.9085], ["O", 0.7164, 0.1276, 0.8586], ["O", 0.5633, 0.4138, 0.9241], ["Al", 0.4477, 0.0123, 0.7714], ["Al", 0.6742, 0.6931, 0.7288], ["O", 0.6605, 0.9203, 0.9107], ["O", 0.1654, 0.2675, 0.86], ["O", 0.8103, 0.1285, 0.7455], ["O", 0.0127, 0.3464, 0.688], ["Al", 0.5308, 0.8453, 0.941], ["O", 0.6252, 0.1751, 0.9123], ["O", 0.9296, 0.9915, 0.9136], ["O", 0.006, 0.5004, 0.9622], ["O", 0.1009, 0.9903, 0.8323], ["Al", 0.6212, 0.3371, 0.7843], ["O", 0.6632, 0.4278, 0.7188]]}, "structure_after_r2scan": {"lattice_angstrom": [[9.567, 5.524, 0.0], [-9.567, 5.524, 0.0], [0.0, 0.0, 46.218]], "sites_fractional": [["Ga", 0.9964, 0.4976, 0.6049], ["Ga", 0.1584, 0.8309, 0.6059], ["Ga", 0.0016, 0.0044, 0.6074], ["Ga", 0.168, 0.3338, 0.6048], ["Ga", 0.3319, 0.668, 0.6057], ["Ga", 0.3298, 0.1694, 0.6068], ["Ga", 0.5034, 0.5018, 0.6067], ["Ga", 0.6673, 0.8362, 0.6067], ["Ga", 0.4879, 0.0007, 0.6098], ["Ga", 0.6656, 0.3343, 0.6092], ["Ga", 0.8314, 0.6675, 0.6054], ["Ga", 0.8304, 0.1656, 0.6081], ["N", 0.1636, 0.6654, 0.5921], ["N", 0.3262, 0.0003, 0.5934], ["N", 0.1671, 0.1689, 0.5919], ["N", 0.3374, 0.5047, 0.5925], ["N", 0.4986, 0.8391, 0.5947], ["N", 0.5014, 0.3332, 0.5933], ["N", 0.6652, 0.6691, 0.5927], ["N", 0.8334, 0.0033, 0.593], ["N", 0.6598, 0.1645, 0.5953], ["N", 0.8293, 0.4982, 0.593], ["N", 0.9963, 0.8349, 0.5924], ["N", 0.9975, 0.3299, 0.5928], ["Ga", 0.1663, 0.6666, 0.5504], ["Ga", 0.3328, 0.0004, 0.5512], ["Ga", 0.1667, 0.1664, 0.5505], ["Ga", 0.3345, 0.5009, 0.5506], ["Ga", 0.5003, 0.835, 0.5516], ["Ga", 0.5007, 0.3332, 0.5512], ["Ga", 0.6663, 0.667, 0.5507], ["Ga", 0.834, 0.001, 0.5512], ["Ga", 0.6653, 0.1663, 0.5521], ["Ga", 0.832, 0.4993, 0.5508], ["Ga", 0.9997, 0.834, 0.5507], ["Ga", 0.9993, 0.332, 0.5507], ["N", 0.0, 0.5, 0.537], ["N", 0.1667, 0.8333, 0.537], ["N", 0.0, 0.0, 0.537], ["N", 0.1667, 0.3333, 0.537], ["N", 0.3333, 0.6667, 0.537], ["N", 0.3333, 0.1667, 0.537], ["N", 0.5, 0.5, 0.537], ["N", 0.6667, 0.8333, 0.537], ["N", 0.5, 0.0, 0.537], ["N", 0.6667, 0.3333, 0.537], ["N", 0.8333, 0.6667, 0.537], ["N", 0.8333, 0.1667, 0.537], ["Ga", 0.0, 0.5, 0.4947], ["Ga", 0.1667, 0.8333, 0.4947], ["Ga", 0.0, 0.0, 0.4947], ["Ga", 0.1667, 0.3333, 0.4947], ["Ga", 0.3333, 0.6667, 0.4947], ["Ga", 0.3333, 0.1667, 0.4947], ["Ga", 0.5, 0.5, 0.4947], ["Ga", 0.6667, 0.8333, 0.4947], ["Ga", 0.5, 0.0, 0.4947], ["Ga", 0.6667, 0.3333, 0.4947], ["Ga", 0.8333, 0.6667, 0.4947], ["Ga", 0.8333, 0.1667, 0.4947], ["N", 0.1667, 0.6667, 0.4808], ["N", 0.3333, 1.0, 0.4808], ["N", 0.1667, 0.1667, 0.4808], ["N", 0.3333, 0.5, 0.4808], ["N", 0.5, 0.8333, 0.4808], ["N", 0.5, 0.3333, 0.4808], ["N", 0.6667, 0.6667, 0.4808], ["N", 0.8333, 1.0, 0.4808], ["N", 0.6667, 0.1667, 0.4808], ["N", 0.8333, 0.5, 0.4808], ["N", 0.0, 0.8333, 0.4808], ["N", 1.0, 0.3333, 0.4808], ["Ga", 0.1667, 0.6667, 0.4385], ["Ga", 0.3333, 1.0, 0.4385], ["Ga", 0.1667, 0.1667, 0.4385], ["Ga", 0.3333, 0.5, 0.4385], ["Ga", 0.5, 0.8333, 0.4385], ["Ga", 0.5, 0.3333, 0.4385], ["Ga", 0.6667, 0.6667, 0.4385], ["Ga", 0.8333, 1.0, 0.4385], ["Ga", 0.6667, 0.1667, 0.4385], ["Ga", 0.8333, 0.5, 0.4385], ["Ga", 0.0, 0.8333, 0.4385], ["Ga", 1.0, 0.3333, 0.4385], ["N", 0.0, 0.5, 0.4246], ["N", 0.1667, 0.8333, 0.4246], ["N", 0.0, 0.0, 0.4246], ["N", 0.1667, 0.3333, 0.4246], ["N", 0.3333, 0.6667, 0.4246], ["N", 0.3333, 0.1667, 0.4246], ["N", 0.5, 0.5, 0.4246], ["N", 0.6667, 0.8333, 0.4246], ["N", 0.5, 0.0, 0.4246], ["N", 0.6667, 0.3333, 0.4246], ["N", 0.8333, 0.6667, 0.4246], ["N", 0.8333, 0.1667, 0.4246], ["Ga", 0.0, 0.5, 0.3823], ["Ga", 0.1667, 0.8333, 0.3823], ["Ga", 0.0, 0.0, 0.3823], ["Ga", 0.1667, 0.3333, 0.3823], ["Ga", 0.3333, 0.6667, 0.3823], ["Ga", 0.3333, 0.1667, 0.3823], ["Ga", 0.5, 0.5, 0.3823], ["Ga", 0.6667, 0.8333, 0.3823], ["Ga", 0.5, 0.0, 0.3823], ["Ga", 0.6667, 0.3333, 0.3823], ["Ga", 0.8333, 0.6667, 0.3823], ["Ga", 0.8333, 0.1667, 0.3823], ["N", 0.1667, 0.6667, 0.3684], ["N", 0.3333, 1.0, 0.3684], ["N", 0.1667, 0.1667, 0.3684], ["N", 0.3333, 0.5, 0.3684], ["N", 0.5, 0.8333, 0.3684], ["N", 0.5, 0.3333, 0.3684], ["N", 0.6667, 0.6667, 0.3684], ["N", 0.8333, 1.0, 0.3684], ["N", 0.6667, 0.1667, 0.3684], ["N", 0.8333, 0.5, 0.3684], ["N", 0.0, 0.8333, 0.3684], ["N", 1.0, 0.3333, 0.3684], ["H", 0.3333, 1.0, 0.3464], ["H", 0.1667, 0.1667, 0.3464], ["H", 0.3333, 0.5, 0.3464], ["H", 0.5, 0.8333, 0.3464], ["H", 0.6667, 0.6667, 0.3464], ["H", 0.6667, 0.1667, 0.3464], ["H", 0.8333, 0.5, 0.3464], ["H", 0.0, 0.8333, 0.3464], ["H", 1.0, 0.3333, 0.3464], ["Ga", 0.0052, 0.4973, 0.0015], ["Ga", 0.1704, 0.8346, 0.9963], ["Ga", 0.0037, 0.0019, 0.0004], ["Ga", 0.1697, 0.3338, 0.0033], ["Ga", 0.3376, 0.6689, 0.9991], ["Ga", 0.336, 0.1704, 0.9988], ["Ga", 0.498, 0.5003, 0.0023], ["Ga", 0.6652, 0.8254, 0.9982], ["Ga", 0.5031, 0.9956, 0.0012], ["Ga", 0.6689, 0.3307, 0.0022], ["Ga", 0.8305, 0.6617, 0.0009], ["Ga", 0.8344, 0.1621, 0.0003], ["N", 0.17, 0.6697, 0.0128], ["N", 0.3353, 0.9996, 0.012], ["N", 0.1683, 0.1652, 0.0151], ["N", 0.3344, 0.5045, 0.0156], ["N", 0.5036, 0.8306, 0.0144], ["N", 0.5046, 0.3349, 0.0144], ["N", 0.6687, 0.6655, 0.0147], ["N", 0.8319, 0.9944, 0.013], ["N", 0.6689, 0.1637, 0.0146], ["N", 0.8374, 0.4991, 0.0145], ["N", 0.0021, 0.8311, 0.0117], ["N", 0.998, 0.3283, 0.0147], ["Ga", 0.168, 0.6682, 0.0555], ["Ga", 0.3332, 0.9999, 0.0551], ["Ga", 0.1671, 0.1662, 0.0566], ["Ga", 0.3337, 0.5017, 0.0569], ["Ga", 0.5006, 0.8325, 0.0561], ["Ga", 0.5001, 0.3332, 0.0564], ["Ga", 0.667, 0.6672, 0.0564], ["Ga", 0.8325, 0.9987, 0.0556], ["Ga", 0.6671, 0.166, 0.0566], ["Ga", 0.8339, 0.5001, 0.0565], ["Ga", 0.001, 0.8331, 0.0553], ["Ga", 0.9992, 0.3324, 0.0567], ["N", 0.0, 0.5, 0.07], ["N", 0.1667, 0.8333, 0.07], ["N", 0.0, 0.0, 0.07], ["N", 0.1667, 0.3333, 0.07], ["N", 0.3333, 0.6667, 0.07], ["N", 0.3333, 0.1667, 0.07], ["N", 0.5, 0.5, 0.07], ["N", 0.6667, 0.8333, 0.07], ["N", 0.5, 0.0, 0.07], ["N", 0.6667, 0.3333, 0.07], ["N", 0.8333, 0.6667, 0.07], ["N", 0.8333, 0.1667, 0.07], ["Ga", 0.0, 0.5, 0.1124], ["Ga", 0.1667, 0.8333, 0.1124], ["Ga", 0.0, 0.0, 0.1124], ["Ga", 0.1667, 0.3333, 0.1124], ["Ga", 0.3333, 0.6667, 0.1124], ["Ga", 0.3333, 0.1667, 0.1124], ["Ga", 0.5, 0.5, 0.1124], ["Ga", 0.6667, 0.8333, 0.1124], ["Ga", 0.5, 0.0, 0.1124], ["Ga", 0.6667, 0.3333, 0.1124], ["Ga", 0.8333, 0.6667, 0.1124], ["Ga", 0.8333, 0.1667, 0.1124], ["N", 0.1667, 0.6667, 0.1262], ["N", 0.3333, 1.0, 0.1262], ["N", 0.1667, 0.1667, 0.1262], ["N", 0.3333, 0.5, 0.1262], ["N", 0.5, 0.8333, 0.1262], ["N", 0.5, 0.3333, 0.1262], ["N", 0.6667, 0.6667, 0.1262], ["N", 0.8333, 1.0, 0.1262], ["N", 0.6667, 0.1667, 0.1262], ["N", 0.8333, 0.5, 0.1262], ["N", 0.0, 0.8333, 0.1262], ["N", 1.0, 0.3333, 0.1262], ["Ga", 0.1667, 0.6667, 0.1686], ["Ga", 0.3333, 1.0, 0.1686], ["Ga", 0.1667, 0.1667, 0.1686], ["Ga", 0.3333, 0.5, 0.1686], ["Ga", 0.5, 0.8333, 0.1686], ["Ga", 0.5, 0.3333, 0.1686], ["Ga", 0.6667, 0.6667, 0.1686], ["Ga", 0.8333, 1.0, 0.1686], ["Ga", 0.6667, 0.1667, 0.1686], ["Ga", 0.8333, 0.5, 0.1686], ["Ga", 0.0, 0.8333, 0.1686], ["Ga", 1.0, 0.3333, 0.1686], ["N", 0.0, 0.5, 0.1824], ["N", 0.1667, 0.8333, 0.1824], ["N", 0.0, 0.0, 0.1824], ["N", 0.1667, 0.3333, 0.1824], ["N", 0.3333, 0.6667, 0.1824], ["N", 0.3333, 0.1667, 0.1824], ["N", 0.5, 0.5, 0.1824], ["N", 0.6667, 0.8333, 0.1824], ["N", 0.5, 0.0, 0.1824], ["N", 0.6667, 0.3333, 0.1824], ["N", 0.8333, 0.6667, 0.1824], ["N", 0.8333, 0.1667, 0.1824], ["Ga", 0.0, 0.5, 0.2248], ["Ga", 0.1667, 0.8333, 0.2248], ["Ga", 0.0, 0.0, 0.2248], ["Ga", 0.1667, 0.3333, 0.2248], ["Ga", 0.3333, 0.6667, 0.2248], ["Ga", 0.3333, 0.1667, 0.2248], ["Ga", 0.5, 0.5, 0.2248], ["Ga", 0.6667, 0.8333, 0.2248], ["Ga", 0.5, 0.0, 0.2248], ["Ga", 0.6667, 0.3333, 0.2248], ["Ga", 0.8333, 0.6667, 0.2248], ["Ga", 0.8333, 0.1667, 0.2248], ["N", 0.1667, 0.6667, 0.2386], ["N", 0.3333, 1.0, 0.2386], ["N", 0.1667, 0.1667, 0.2386], ["N", 0.3333, 0.5, 0.2386], ["N", 0.5, 0.8333, 0.2386], ["N", 0.5, 0.3333, 0.2386], ["N", 0.6667, 0.6667, 0.2386], ["N", 0.8333, 1.0, 0.2386], ["N", 0.6667, 0.1667, 0.2386], ["N", 0.8333, 0.5, 0.2386], ["N", 0.0, 0.8333, 0.2386], ["N", 1.0, 0.3333, 0.2386], ["H", 0.3333, 1.0, 0.2607], ["H", 0.1667, 0.1667, 0.2607], ["H", 0.3333, 0.5, 0.2607], ["H", 0.5, 0.8333, 0.2607], ["H", 0.6667, 0.6667, 0.2607], ["H", 0.6667, 0.1667, 0.2607], ["H", 0.8333, 0.5, 0.2607], ["H", 0.0, 0.8333, 0.2607], ["H", 1.0, 0.3333, 0.2607], ["Al", 0.8443, 0.3314, 0.6691], ["O", 0.206, 0.3632, 0.6436], ["O", 0.3416, 0.2009, 0.9611], ["O", 0.2868, 0.8491, 0.7576], ["O", 0.5497, 0.9474, 0.7511], ["O", 0.0012, 0.012, 0.9604], ["O", 0.4824, 0.5124, 0.9632], ["O", 0.3528, 0.7159, 0.9596], ["Al", 0.2121, 0.7329, 0.7252], ["O", 0.2477, 0.7659, 0.8141], ["Al", 0.9392, 0.802, 0.8298], ["Sn", 0.9637, 0.2504, 0.7246], ["O", 0.0643, 0.9849, 0.7595], ["Sn", 0.1412, 0.4362, 0.9329], ["O", 0.4811, 0.1127, 0.7143], ["Al", 0.9195, 0.085, 0.9369], ["O", 0.8119, 0.7847, 0.8037], ["O", 0.5327, 0.0135, 0.8069], ["O", 0.2648, 0.6035, 0.7361], ["O", 0.367, 0.1953, 0.8483], ["O", 0.4187, 0.9799, 0.6497], ["O", 0.6481, 0.4164, 0.8724], ["Sn", 0.4283, 0.8139, 0.8256], ["Al", 0.1845, 0.4926, 0.7661], ["O", 0.802, 0.8298, 0.8563], ["Al", 0.1507, 0.9963, 0.7946], ["O", 0.8245, 0.144, 0.9585], ["Sn", 0.3947, 0.1196, 0.679], ["O", 0.0544, 0.6794, 0.7437], ["O", 0.3298, 0.0439, 0.795], ["Al", 0.1914, 0.153, 0.8402], ["O", 0.317, 0.473, 0.7849], ["Al", 0.5153, 0.8912, 0.7144], ["O", 0.639, 0.784, 0.9585], ["O", 0.0936, 0.5449, 0.7889], ["O", 0.6835, 0.336, 0.6508], ["O", 0.5802, 0.1889, 0.762], ["O", 0.133, 0.6565, 0.6873], ["O", 0.2014, 0.1056, 0.9085], ["O", 0.3515, 0.8412, 0.7005], ["Al", 0.2866, 0.8052, 0.6642], ["O", 0.0614, 0.1428, 0.7103], ["O", 0.7471, 0.9858, 0.8048], ["O", 0.682, 0.6533, 0.6909], ["O", 0.0171, 0.0191, 0.6455], ["O", 0.5139, 0.4854, 0.6464], ["O", 0.8641, 0.5314, 0.688], ["O", 0.7991, 0.464, 0.7773], ["O", 0.7108, 0.3198, 0.9628], ["O", 0.5043, 0.5423, 0.7365], ["Al", 0.3818, 0.3519, 0.9421], ["Al", 0.7565, 0.851, 0.892], ["O", 0.5339, 0.7212, 0.8036], ["O", 0.6931, 0.8501, 0.646], ["O", 0.5185, 0.4994, 0.8315], ["Al", 0.2517, 0.7553, 0.9332], ["O", 0.0346, 0.7998, 0.7931], ["O", 0.5415, 0.7524, 0.7128], ["Al", 0.166, 0.0949, 0.7306], ["O", 0.1394, 0.7974, 0.6453], ["Sn", 0.8592, 0.5263, 0.7336], ["Al", 0.1431, 0.7296, 0.7821], ["Al", 0.3978, 0.5887, 0.718], ["O", 0.2043, 0.037, 0.6976], ["O", 0.9852, 0.4725, 0.6445], ["Sn", 0.0724, 0.9318, 0.9271], ["Al", 0.8923, 0.816, 0.7681], ["Al", 0.6983, 0.8248, 0.8249], ["O", 0.7892, 0.6078, 0.9613], ["O", 0.3125, 0.6752, 0.6459], ["O", 0.3115, 0.2413, 0.7456], ["O", 0.0193, 0.2406, 0.9166], ["Al", 0.3511, 0.3693, 0.664], ["Al", 0.1604, 0.2325, 0.8967], ["Sn", 0.8298, 0.6144, 0.8847], ["Al", 0.8012, 0.7902, 0.6682], ["O", 0.811, 0.6771, 0.7428], ["O", 0.1883, 0.3533, 0.9648], ["Al", 0.6522, 0.1565, 0.7269], ["O", 0.957, 0.4102, 0.7455], ["O", 0.4075, 0.9652, 0.8554], ["Al", 0.7236, 0.1197, 0.8216], ["Al", 0.6744, 0.1578, 0.9469], ["O", 0.9668, 0.8193, 0.6858], ["Al", 0.7137, 0.9727, 0.7665], ["O", 0.8414, 0.9477, 0.6884], ["O", 0.5662, 0.8319, 0.8546], ["O", 0.3347, 0.2006, 0.6466], ["O", 0.8165, 0.4633, 0.9126], ["O", 0.1119, 0.3124, 0.7568], ["Sn", 0.5567, 0.9894, 0.8831], ["Al", 0.9906, 0.6894, 0.6692], ["Sn", 0.1633, 0.4987, 0.6669], ["O", 0.6414, 0.0219, 0.6945], ["Al", 0.6342, 0.3375, 0.9057], ["O", 0.8428, 0.2676, 0.8052], ["O", 0.4439, 0.3298, 0.6925], ["O", 0.1641, 0.5991, 0.9137], ["Al", 0.2451, 0.2959, 0.7749], ["O", 0.175, 0.8428, 0.9545], ["O", 0.5233, 0.4101, 0.7772], ["O", 0.8304, 0.6652, 0.6452], ["O", 0.8086, 0.1642, 0.6484], ["O", 0.2899, 0.3896, 0.9143], ["O", 0.5513, 0.9977, 0.9623], ["Al", 0.0273, 0.0041, 0.6827], ["Al", 0.7447, 0.0043, 0.6688], ["Al", 0.847, 0.4891, 0.9493], ["O", 0.707, 0.6808, 0.907], ["O", 0.7576, 0.855, 0.7523], ["O", 0.5825, 0.2671, 0.8206], ["O", 0.1917, 0.1785, 0.8023], ["O", 0.9154, 0.6531, 0.8475], ["O", 0.7807, 0.2791, 0.7046], ["Al", 0.9198, 0.4082, 0.7842], ["O", 0.3136, 0.4797, 0.689], ["Al", 0.638, 0.5991, 0.9415], ["O", 0.411, 0.862, 0.9146], ["Al", 0.4894, 0.3743, 0.7368], ["Sn", 0.6554, 0.4707, 0.6777], ["Al", 0.4902, 0.5396, 0.7976], ["Al", 0.4304, 0.0925, 0.8281], ["Al", 0.5269, 0.3603, 0.8441], ["O", 0.9975, 0.75, 0.9089], ["O", 0.711, 0.1213, 0.8587], ["O", 0.5533, 0.4104, 0.9262], ["Al", 0.4416, 0.0067, 0.7711], ["Al", 0.6739, 0.7069, 0.7276], ["O", 0.6594, 0.9217, 0.9106], ["O", 0.1357, 0.2392, 0.8611], ["O", 0.7931, 0.1272, 0.7461], ["O", 0.0077, 0.3426, 0.6863], ["Al", 0.5276, 0.8441, 0.9415], ["O", 0.6139, 0.1694, 0.9123], ["O", 0.9117, 0.9651, 0.9105], ["O", 0.9993, 0.4918, 0.9613], ["O", 0.09, 0.9708, 0.8329], ["Al", 0.6272, 0.3328, 0.7853], ["O", 0.6534, 0.4135, 0.7222]]}, "definitions": "The barrier for holes is the channel's valence edge less the insulator's, and that for electrons is the insulator's conduction edge less the channel's. By our own rule, the glass's valence edge passes over one filled level for every 20 anions, which in oxides usually puts it 0.2 to 0.7 eV under the highest, and with nitrogen can put it further. Its conduction edge passes over up to as many empty levels that are spread over fewer than ten atoms.", "run_times": ["r²SCAN and HSE06 on the channel's crystal (4 atoms): 11 s on 16 vCPUs (Intel Xeon).", "melt, quench and vibrations of the glass with PET-MAD, 6 runs (117 atoms): 1,785 to 2,084 s each on 4 vCPUs (AMD EPYC, Intel Xeon).", "r²SCAN relaxation of the glass in the DFT code, 6 runs (117 atoms): 78 to 272 s each on 16 vCPUs (AMD EPYC).", "levels of the glass in the DFT code, once with HSE06 and twice with dielectric-dependent PBE0, 6 runs (117 atoms): 164 to 583 s each on 16 vCPUs (AMD EPYC, Intel Xeon).", "melt and quench of the insulator on the channel with PET-MAD, 10 runs (307 atoms): 689 to 3,049 s each on 16 vCPUs (AMD EPYC, Intel Xeon).", "r²SCAN relaxation of the stack in the DFT code, 10 runs (397 atoms): 289 to 475 s each on 16 vCPUs (AMD EPYC, Intel Xeon)."]}